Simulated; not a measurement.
{"title": "Selective deposition: binding and first reactions of AsH₃ [arsine] on amorphous Si₃N₄ with 4.3 NH₂ and 4.3 NH per nm²", "notation": "A star marks what is bound to the surface.", "series": [{"series": "Selective deposition: AsH₃ [arsine] on each surface", "what_changes": "the surface"}, {"series": "Selective deposition: each precursor on amorphous Si₃N₄ with 4.3 NH₂ and 4.3 NH per nm²", "what_changes": "the precursor"}], "method": {"slab": "The slab was cut from a glass that learned NEP potentials quenched from the melt, and that r²SCAN+rVV10 relaxed to zero stress. Its lower part is held, and the cut bonds there are capped with H. The learned PET-MAD-S 1.6 annealed both the glass and the slab's top, and r²SCAN+rVV10 then chose among several forms. For this record DFT relaxed all but the 39 held atoms of the slab's 105 (Si₃₁N₄₆H₂₈), in a periodic cell of 10.73 by 10.87 Å at 87° (1.16 nm²) that is 27.5 Å high.", "dft": "Plane-wave PAW DFT, with a cutoff of 510 eV (around which the plane waves fade out), the Γ point alone, Gaussian smearing of 0.01 eV and a dipole correction. Each gas is one molecule in a box, at the same cutoff. Structures were converged on r²SCAN+rVV10's own forces, to 0.03 eV/Å unless a doubt says otherwise, by our optimiser, in which a learned potential only chooses the next point. Each energy is then a single point with a search for lower electronic states, magnetic ones included. The values in HSE06-D3(BJ), optB88-vdW, rev-vdW-DF2 and ωB97M-V are such single points on r²SCAN+rVV10's structures, and not those methods' own minima or saddles.", "search_for_poses": "Poses of the whole molecule were proposed by the learned potential PET-MAD-S 1.6.0 and another learned potential, from 208 starts and by brief heating. DFT relaxed 7 of the lowest. The bound state is the lowest that stayed whole, of those and of the reactions' own starts, and a lower one may exist.", "search_for_reactions": "The sorts of reaction were chosen by rule, from the molecule's groups and the face's sites. Each was searched with the potential PET-MAD (PET-MAD-S 1.6, learned from r²SCAN without spin), with D3(BJ) added, from many docked starts at a few sites of each kind and from the lowest poses, by climbing from half-made bonds and by driving them. A second search with a learned potential proposed further paths. DFT followed the likeliest paths of the likeliest sorts, going by their tops and by how firmly their products are held. A product is its own path's, and a lower one may lie at another site. A saddle has a negative curvature in DFT, and was followed down on both sides. No barrier was searched for between the gas, the bound state and a path's own start. A lower path, or another reaction altogether, may exist.", "warnings": "The optimiser's points go through the program's interface for dynamics, which can warn of a trajectory's energy whenever the search jumps to an unrelated structure. A real change of electronic state at a given structure shows against its single point, and is then listed as a doubt.", "states": "All of these are r²SCAN+rVV10's, unless a key names another method. An atom's number is its place in the cell, and a bonded neighbour is any atom within about 1.3 times the sum of the covalent radii, which at a saddle can be a mere contact. Energies count from the surface before the step, with any arriving gas far away. An imaginary wavenumber is from DFT's curvature along a direction that the optimiser's model gave, so its size is a lower limit. A slab's gap and edges are those of the whole thin slab at its k-points, surface states and underside included, so they aren't the material's own. Where a molecule has no bound empty level, its LUMO is a state of its box. The dipole is the whole cell's, and is positive where its positive end is on top. Lists of vibrations hold the other atoms still, and so can give a smaller imaginary one. Positions are those of the molecule and the atoms that hold it, with the vacuum along +z."}, "known_errors": ["This method's transition states missed our check against measurements: r²SCAN+rVV10 put 18 of 19, mostly of small molecules on silicon and metals, lower against the gas than experiments do, and was off by 0.38 eV on average (76% of their mean size, or 3.7 decades in a rate at 250 °C), and rev-vdW-DF2 by 0.30 eV (59%). A second check judged r²SCAN+rVV10's mean errors by pass marks that we fixed beforehand. Its measurements are mostly of small molecules, and its desorptions mostly of weakly bound ones, near 200 K. The 55 free-energy barriers to desorption from metals were 22% off, mostly too high, which passes, but is no better than guessing one value for all (rev-vdW-DF2 was 30% off, mostly too low, and misses). Without Au and Ag r²SCAN+rVV10's error is 32%, which would miss. The 31 on bare oxides and graphite were 18% off, which passes (rev-vdW-DF2 was 29% off, and misses). The 20 prefactors of desorption were 1.5 decades off, mostly too high, which only just passes, but is no better than guessing one value for all. The 16 free-energy barriers to a first reaction on metals were 26% off, mostly too low, which misses (rev-vdW-DF2 was 26% off, mostly too low, and misses). The 14 free-energy barriers to a layer's decomposition on metals were 51% off, mostly too high, which misses, and is no better than guessing one value for all (rev-vdW-DF2 was 50% off, and misses). The worst was four times too high, in a perfect layer that left its fragments no free site, and 3 more layers gave no value. The 10 chances that a precursor reacts at a collision were 4.2 decades off, too high in 8, which misses, and is no better than guessing one value for all (rev-vdW-DF2 was 4.0 decades off, too high in 8, and misses). About half of those references are our estimates from the dose that saturates a face, whereas the calculation is for its best site. The 12 chances that H₂ or CH₄ reacts at a collision with a metal were 1.6 decades off, too high in 12, which passes (rev-vdW-DF2 was 1.0 decades off, too high in 10, and passes). The 43 full layers' densities were 27% off, which misses. On metals the outcome was right for 42 of 43 molecules that react on heating, and 18 of 27 that leave whole, which misses. Another 5 of its slowest cases hadn't ended. No rate was checked for a precursor of Mo, Ru or Hf, on a native oxide, or for any precursor on a layer.", "In r²SCAN+rVV10, 39 bound states moved by 0.02 eV on average (1% of the binding), and by 0.2 eV at most. The tops of 34 fastest reactions moved by 0.11 eV (11% of the barrier): four were lower by 0.1 to 0.5 eV, and three were higher, the worst by 0.8 and 1.2 eV. Once a slower reaction's top fell by 0.5 eV, which made it the fastest. Both searches share their potentials and their rules for sites, so they can miss the same path.", "Outside the rates, energies are electronic ones, extrapolated to no smearing, with no zero-point, thermal or entropy terms and no spin–orbit coupling. They hold for this slab and coverage, and the slab's size wasn't varied for this case.", "The face is one ideal slab, without steps, defects or impurities other than any that its description names, and it carries one such molecule in each cell.", "These are calculated steps on ideal slabs, and no forecast of whether or where a film grows, even where the methods agree. A rule that we built on such steps called 22 of 50 published cases of selective deposition rightly (44%), where always saying “no selectivity” gets 25.", "The Si₃N₄ slab isn't in its lowest form. The values here count from the slab as it was prepared, unless they say otherwise."], "doubts": ["This is one patch of 1.2 nm² of one glass, whose sites differ from each other and from other patches'. Its top has tetrahedra that share an edge, which may be unusually reactive."], "binding": {"value": {"quantity": "adsorption energy, which is negative where it binds. With its sign turned it's the barrier to desorption, if none lies in the way of adsorption", "eV": {"r²SCAN+rVV10": -0.39, "HSE06-D3(BJ)": -0.51, "optB88-vdW": -0.4, "rev-vdW-DF2": -0.33, "ωB97M-V": -0.42}, "agreement": "The slab's 5 methods with dispersion agree on the sign, and span 0.18 eV, or 46% of r²SCAN+rVV10's value."}, "relaxed_poses_above_the_lowest_in_r²SCAN+rVV10_eV": "0.00, 0.00, 0.04, 0.04, 0.04, 0.10, 0.10. These are the relaxations' own energies, before any search for a lower magnetic state.", "held_by": "no bond or hydrogen bond, going by distances", "shortest_distances_Å": {"its As to the face's N": 3.2}, "states": {"the surface alone": {"bonded_neighbours_Å": {"N97": "H98 1.01, H99 1.01, Si63 1.72", "N100": "H102 1.01, H101 1.01, Si64 1.74"}, "bader_charges_e": {"N97": -1.57, "N100": -1.54}, "gap_eV": {"r²SCAN+rVV10": 3.77, "HSE06-D3(BJ)": 4.4}, "band_edges_from_the_vacuum_eV": {"r²SCAN+rVV10": {"highest_filled": -4.53, "lowest_empty": -0.76}, "HSE06-D3(BJ)": {"highest_filled": -5.15, "lowest_empty": -0.75}}, "dipole_e_Å": 0.48}, "the free molecule": {"bonded_neighbours_Å": {"As106": "H108 1.52, H109 1.52, H107 1.52"}, "bader_charges_e": {"As106": 0.75}, "homo_lumo_gap_eV": {"r²SCAN+rVV10": 6.8, "HSE06-D3(BJ)": 6.86}}, "the bound molecule": {"bonded_neighbours_Å": {"N97": "H98 1.01, H99 1.01, Si63 1.72", "N100": "H102 1.01, H101 1.01, Si64 1.71", "As106": "H108 1.51, H109 1.52, H107 1.53"}, "bader_charges_e": {"N97": -1.56, "N100": -1.6, "As106": 0.77, "sum over the atoms from the gas": -0.01}, "gap_eV": {"r²SCAN+rVV10": 3.87, "HSE06-D3(BJ)": 4.57}, "dipole_e_Å": 0.25}}, "vibrations": {"method": "r²SCAN+rVV10, harmonic, with imaginary wavenumbers written as negative", "moving_atoms": "H3As", "zero_point_energy_less_the_reactants_eV": 0.05, "wavenumbers_per_cm": [2219, 2181, 2140, 1020, 1010, 922, 305, 246, 157, 50, 45, 32]}, "positions_Å": "Si63 1.45 4.25 12.39; Si64 7.90 7.49 12.56; N97 1.55 4.96 13.96; H98 1.15 5.88 14.08; H99 1.30 4.35 14.73; N100 6.98 7.42 14.00; H101 7.42 7.02 14.82; H102 6.26 8.07 14.25; As106 4.33 5.70 15.35; H107 5.21 6.54 16.28; H108 3.85 6.91 14.59; H109 3.18 5.75 16.33"}, "reactions": [{"sort": "loss of a proton from its As–H to the face's N", "equation": "AsH₃ → AsH₂* + H*, with the H going to the face's N, opening one of the face's Si–N bonds", "reacting_bonds": {"where_the_path's_search_began": "with the molecule's H brought to an NH bonded to two Si, and its As to a Si atom bonded to four N and one Si, across the bond between those", "bonds_to_form": ["H109–N72", "As106–Si69"], "bonds_to_break": ["As106–H109", "N72–Si69"]}, "outcome": "Two saddles were found on the path.", "values": [{"quantity": "barrier, from the bound molecule to the highest saddle", "eV": {"r²SCAN+rVV10": 1.08, "HSE06-D3(BJ)": 1.04, "optB88-vdW": 1.06, "rev-vdW-DF2": 1.03, "ωB97M-V": 1.11}, "agreement": "The slab's 5 methods with dispersion span 0.08 eV, or 7% of r²SCAN+rVV10's value."}, {"quantity": "energy of the highest saddle, from the reactants apart", "eV": {"r²SCAN+rVV10": 0.69, "HSE06-D3(BJ)": 0.53, "optB88-vdW": 0.66, "rev-vdW-DF2": 0.7, "ωB97M-V": 0.69}, "agreement": "The slab's 5 methods with dispersion agree on the sign, and span 0.17 eV, or 25% of r²SCAN+rVV10's value."}, {"quantity": "reaction energy with all the products on the surface, from the reactants apart", "eV": {"r²SCAN+rVV10": -0.15, "HSE06-D3(BJ)": -0.28, "optB88-vdW": -0.19, "rev-vdW-DF2": -0.11, "ωB97M-V": -0.1}, "agreement": "The slab's 5 methods with dispersion agree on the sign, and span 0.18 eV, or 120% of r²SCAN+rVV10's value."}], "notes": ["Where two minima follow each other on the path, the saddle between them wasn't located. They can differ in conformation or in bonding."], "states": [{"state": "the path's start", "is": "a minimum", "energy_eV": -0.27, "lengths_Å": {"H109–N72": 2.73, "As106–Si69": 5.22, "As106–H109": 1.51, "N72–Si69": 1.74}, "bonded_neighbours_Å": {"Si69": "N50 1.73, N70 1.74, N72 1.74, N57 1.78, Si59 2.41", "N72": "H90 1.01, Si69 1.74, Si59 1.76", "As106": "H109 1.51, H107 1.52, H108 1.52", "H109": "As106 1.51"}, "bader_charges_e": {"Si69": 3.17, "N72": -1.96, "As106": 0.74, "H109": -0.21, "sum over the atoms from the gas": 0.01}, "gap_eV": {"r²SCAN+rVV10": 3.7, "HSE06-D3(BJ)": 4.3}, "dipole_e_Å": 0.47}, {"state": "saddle 1", "is": "a saddle", "energy_eV": 0.24, "lengths_Å": {"H109–N72": 1.27, "As106–Si69": 4.46, "As106–H109": 1.9, "N72–Si69": 1.81}, "angles_deg": {"As106–H109–N72": 166, "Si69–N72–H109": 122, "H109–As106–Si69": 16, "N72–Si69–As106": 35}, "imaginary_wavenumber_per_cm": 767, "bonded_neighbours_Å": {"Si69": "N50 1.72, N70 1.73, N57 1.76, N72 1.81, Si59 2.45", "N72": "H90 1.02, H109 1.27, Si69 1.81, Si59 1.82", "As106": "H107 1.52, H108 1.52, H109 1.90", "H109": "N72 1.27, As106 1.90"}, "bader_charges_e": {"Si69": 3.17, "N72": -1.81, "As106": 0.05, "H109": 0.31, "sum over the atoms from the gas": -0.2}, "gap_eV": {"r²SCAN+rVV10": 3.01, "HSE06-D3(BJ)": 3.52}, "dipole_e_Å": -0.14}, {"state": "intermediate 1", "is": "a minimum", "energy_eV": 0.15, "lengths_Å": {"H109–N72": 1.07, "As106–Si69": 4.66, "As106–H109": 2.31, "N72–Si69": 1.85}}, {"state": "intermediate 2", "is": "a minimum", "energy_eV": 0.51, "lengths_Å": {"H109–N72": 1.02, "As106–Si69": 3.83, "As106–H109": 3.72, "N72–Si69": 1.85}}, {"state": "saddle 2", "is": "a saddle", "energy_eV": 0.69, "lengths_Å": {"H109–N72": 1.02, "As106–Si69": 3.5, "As106–H109": 3.64, "N72–Si69": 1.87}, "angles_deg": {"As106–H109–N72": 69, "Si69–N72–H109": 109, "H109–As106–Si69": 39, "N72–Si69–As106": 72}, "imaginary_wavenumber_per_cm": 128, "bonded_neighbours_Å": {"Si69": "N70 1.73, N57 1.75, N50 1.75, N72 1.87, Si59 2.53", "N72": "H109 1.02, H90 1.03, Si59 1.86, Si69 1.87", "As106": "H107 1.52, H108 1.54", "H109": "N72 1.02"}, "bader_charges_e": {"Si69": 3.11, "N72": -1.71, "As106": -0.05, "H109": 0.41, "sum over the atoms from the gas": -0.29}, "gap_eV": {"r²SCAN+rVV10": 2.0, "HSE06-D3(BJ)": 2.44}, "dipole_e_Å": -0.29}, {"state": "the path's end", "is": "a minimum", "energy_eV": -0.15, "lengths_Å": {"H109–N72": 1.01, "As106–Si69": 2.37, "As106–H109": 2.93, "N72–Si69": 3.14}, "bonded_neighbours_Å": {"Si69": "N50 1.73, N70 1.77, N57 1.79, As106 2.37", "N72": "H109 1.01, H90 1.01, Si59 1.71", "As106": "H108 1.52, H107 1.53, Si69 2.37", "H109": "N72 1.01"}, "bader_charges_e": {"Si69": 2.83, "N72": -1.6, "As106": 0.06, "H109": 0.38, "sum over the atoms from the gas": -0.12}, "gap_eV": {"r²SCAN+rVV10": 3.75, "HSE06-D3(BJ)": 4.39}, "dipole_e_Å": 0.29}], "vibrations_at_its_top": {"method": "r²SCAN+rVV10, harmonic, with imaginary wavenumbers written as negative", "moving_atoms": "H4AsNSi", "zero_point_energy_less_the_reactants_eV": 0.11, "wavenumbers_per_cm": [3483, 3281, 2149, 2054, 1574, 998, 926, 876, 729, 669, 614, 522, 437, 360, 300, 267, 248, 134, 67, 55, -85]}, "positions_Å": {"saddle 2": "N50 0.97 9.72 11.73; N57 3.02 7.98 12.11; Si59 -0.13 8.57 12.33; Si69 2.22 9.32 12.89; N70 2.93 10.83 13.33; N72 0.82 8.63 13.92; H90 1.13 7.80 14.45; As106 3.59 7.66 15.65; H107 4.46 8.85 15.30; H108 4.21 6.82 14.52; H109 0.53 9.32 14.61", "the path's end": "N50 0.84 9.70 12.21; N57 3.03 8.03 12.13; Si59 -0.26 8.44 12.62; Si69 2.31 9.37 13.07; N70 3.03 10.97 13.29; N72 -0.20 7.88 14.24; H90 0.23 6.99 14.45; As106 2.36 8.91 15.40; H107 3.88 9.05 15.42; H108 2.44 7.39 15.40; H109 -0.51 8.40 15.05"}}, {"sort": "exchange of its H with the face's N–H", "equation": "N–H* + AsH₃ → N–AsH₂* + H₂", "reacting_bonds": {"where_the_path's_search_began": "at an NH₂ bonded to one Si, with that group's own hydrogen", "bonds_to_form": ["H95–H109", "As106–N94"], "bonds_to_break": ["N94–H95", "As106–H109"]}, "outcome": "One saddle was found on the path.", "doubts": ["Some of these results are doubtful; see the notes after them."], "values": [{"quantity": "barrier, from the bound molecule to the highest saddle", "eV": {"r²SCAN+rVV10": 2.36, "HSE06-D3(BJ)": 2.36, "optB88-vdW": 2.2, "rev-vdW-DF2": 2.17, "ωB97M-V": 2.5}, "agreement": "The slab's 5 methods with dispersion span 0.33 eV, or 14% of r²SCAN+rVV10's value."}, {"quantity": "energy of the highest saddle, from the reactants apart", "eV": {"r²SCAN+rVV10": 1.96, "HSE06-D3(BJ)": 1.85, "optB88-vdW": 1.8, "rev-vdW-DF2": 1.85, "ωB97M-V": 2.08}, "agreement": "The slab's 5 methods with dispersion agree on the sign, and span 0.28 eV, or 14% of r²SCAN+rVV10's value."}, {"quantity": "reaction energy with all the products on the surface, from the reactants apart", "eV": {"r²SCAN+rVV10": 0.31, "HSE06-D3(BJ)": 0.2, "optB88-vdW": 0.13, "rev-vdW-DF2": 0.24, "ωB97M-V": 0.27}, "agreement": "The slab's 5 methods with dispersion agree on the sign, and span 0.18 eV, or 58% of r²SCAN+rVV10's value."}, {"quantity": "reaction energy with the by-product in the gas, from the reactants apart", "eV": {"r²SCAN+rVV10": 0.41, "HSE06-D3(BJ)": 0.34, "optB88-vdW": 0.26, "rev-vdW-DF2": 0.35, "ωB97M-V": 0.4}, "agreement": "The slab's 5 methods with dispersion agree on the sign, and span 0.15 eV, or 37% of r²SCAN+rVV10's value."}, {"quantity": "desorption energy of the by-product, which includes the surface's relaxation afterwards, with no barrier searched for", "eV": {"r²SCAN+rVV10": 0.1, "HSE06-D3(BJ)": 0.14, "optB88-vdW": 0.13, "rev-vdW-DF2": 0.1, "ωB97M-V": 0.13}, "agreement": "The slab's 5 methods with dispersion agree on the sign, and span 0.04 eV, or 40% of r²SCAN+rVV10's value."}], "notes": ["Where two minima follow each other on the path, the saddle between them wasn't located. They can differ in conformation or in bonding."], "states": [{"state": "the saddle", "is": "a saddle", "energy_eV": 1.96, "lengths_Å": {"H95–H109": 2.03, "As106–N94": 2.07, "N94–H95": 1.02, "As106–H109": 1.79}, "angles_deg": {"N94–H95–H109": 96, "As106–H109–H95": 83, "H95–N94–As106": 105, "H109–As106–N94": 75}, "imaginary_wavenumber_per_cm": 234, "bonded_neighbours_Å": {"N94": "H95 1.02, H96 1.05, Si62 1.79, As106 2.07", "H95": "N94 1.02", "As106": "H108 1.52, H107 1.64, H109 1.79, N94 2.07", "H109": "As106 1.79"}, "bader_charges_e": {"N94": -1.52, "H95": 0.39, "As106": 0.94, "H109": -0.45}, "gap_eV": {"r²SCAN+rVV10": 3.16, "HSE06-D3(BJ)": 3.67}, "dipole_e_Å": -0.04}, {"state": "the path's end", "is": "a minimum", "energy_eV": 0.31, "lengths_Å": {"H95–H109": 0.75, "As106–N94": 1.86, "N94–H95": 3.36, "As106–H109": 3.83}, "bonded_neighbours_Å": {"N94": "H96 1.02, Si62 1.72, As106 1.86", "H95": "H109 0.75", "As106": "H108 1.52, H107 1.53, N94 1.86", "H109": "H95 0.75"}, "bader_charges_e": {"N94": -1.71, "H95": -0.03, "As106": 1.0, "H109": 0.02}, "gap_eV": {"r²SCAN+rVV10": 3.88, "HSE06-D3(BJ)": 4.61}, "dipole_e_Å": 0.29}, {"state": "the surface after the step", "is": "a minimum", "lengths_Å": {"As106–N94": 1.86}, "bonded_neighbours_Å": {"N94": "H96 1.02, Si62 1.72, As106 1.86", "As106": "H108 1.52, H107 1.53, N94 1.86"}, "bader_charges_e": {"N94": -1.71, "As106": 1.0}, "gap_eV": {"r²SCAN+rVV10": 3.74, "HSE06-D3(BJ)": 4.45}, "band_edges_from_the_vacuum_eV": {"r²SCAN+rVV10": {"highest_filled": -4.83, "lowest_empty": -1.09}, "HSE06-D3(BJ)": {"highest_filled": -5.45, "lowest_empty": -1.0}}, "dipole_e_Å": 0.29}], "notes_on_the_results": {"doubts": ["N94–H95 parted between intermediate 1 and the path's end, where no saddle was located, so the saddles given are those of other parts of the step."]}}], "rates": {"about": "Rates are by transition-state theory, from each named method's energies on r²SCAN+rVV10's structures, with a value for each temperature. The spread is the range of the methods' logarithms. rev-vdW-DF2 and optB88-vdW are close kin, so their agreement shows little. Gases are ideal, with their translation, rigid rotation, symmetry number and spin. Calculated vibrations are r²SCAN+rVV10's harmonic ones, of the whole molecule and of the surface's light atoms that it engages. A small imaginary one counts as real, and any under 50 cm⁻¹ is raised to that. Every site is taken to cover 0.2 nm², to match the calculated one, to ignore its neighbours and to trap each molecule that strikes it while it's empty. Desorption follows from that by detailed balance. “At once” marks a constant over kT/h, about 10¹³ s⁻¹, where this theory fails and no spread is given. A reaction's rate is how fast an unreacted site is converted for good, if that were its only reaction. A product can fall back until its by-product leaves, or until a further step uses it up, which is assumed to take a second. Only the time that a site spends unreacted is counted, so a rate can exceed that step's. The rate includes the wait for a molecule, so it can't exceed the collisions, and methods that all reach that limit may still differ on the barrier. Tunnelling, other conformers and a weakly bound molecule's free gliding are left out, so the spread isn't the whole error. These are single steps on an ideal face, and not rates of growth.", "celsius": [150, 250, 350, 450], "gas_pressure_Pa": 10, "log10_collisions_with_a_site_per_second": [4.5, 4.4, 4.4, 4.3], "the_whole_molecule": {"vibrations": "calculated", "entropy_of_adsorption_J_per_mol_K_at_250_C_and_1_bar": -129, "desorption": {"log10_prefactor_per_second_at_250_C": 14.9, "arrhenius_activation_energy_eV_at_250_C": {"r²SCAN+rVV10": 0.28, "rev-vdW-DF2": 0.21, "optB88-vdW": 0.29, "HSE06-D3(BJ)": 0.39, "ωB97M-V": 0.3}, "log10_rate_constant_per_second": {"r²SCAN+rVV10": [11.6, 12.2, 12.6, 12.9], "rev-vdW-DF2": [12.4, 12.9, "at once", "at once"], "optB88-vdW": [11.4, 12.1, 12.5, 12.8], "HSE06-D3(BJ)": [10.2, 11.1, 11.7, 12.1], "ωB97M-V": [11.3, 12.0, 12.4, 12.7], "spread": [2.2, 1.8, null, null]}}, "log10_share_of_sites_taken_if_it_did_not_react": {"r²SCAN+rVV10": [-7.1, -7.8, -8.3, -8.6], "rev-vdW-DF2": [-7.9, -8.5, -8.8, -9.0], "optB88-vdW": [-7.0, -7.7, -8.2, -8.5], "HSE06-D3(BJ)": [-5.7, -6.7, -7.3, -7.8], "ωB97M-V": [-6.8, -7.6, -8.1, -8.4], "spread": [2.2, 1.8, 1.5, 1.2]}}, "reactions": [{"equation": "AsH₃ → AsH₂* + H*, with the H going to the face's N, opening one of the face's Si–N bonds", "note": "By r²SCAN+rVV10 at 150 °C its product mostly falls back, so its rate rests on the assumed further step, and would be higher if that is quicker.", "vibrations": "calculated", "over_its_transition_state_from_the_bound_molecule": {"log10_prefactor_per_second_at_250_C": 12.2, "arrhenius_activation_energy_eV_at_250_C": {"r²SCAN+rVV10": 1.14, "rev-vdW-DF2": 1.1, "optB88-vdW": 1.13, "HSE06-D3(BJ)": 1.11, "ωB97M-V": 1.18}, "log10_rate_constant_per_second": {"r²SCAN+rVV10": [-1.4, 1.2, 3.0, 4.3], "rev-vdW-DF2": [-0.8, 1.7, 3.4, 4.6], "optB88-vdW": [-1.2, 1.4, 3.1, 4.4], "HSE06-D3(BJ)": [-0.9, 1.6, 3.3, 4.5], "ωB97M-V": [-1.8, 0.9, 2.7, 4.0], "spread": [1.0, 0.8, 0.7, 0.6]}}, "log10_reverse_rate_constant_per_second": {"r²SCAN+rVV10": [3.3, 5.2, 6.5, 7.4], "rev-vdW-DF2": [3.5, 5.4, 6.6, 7.5], "optB88-vdW": [3.2, 5.1, 6.4, 7.3], "HSE06-D3(BJ)": [3.6, 5.4, 6.6, 7.5], "ωB97M-V": [3.9, 5.6, 6.8, 7.7], "spread": [0.7, 0.5, 0.4, 0.4]}, "log10_rate_of_first_reaching_its_product_per_site_per_second": {"r²SCAN+rVV10": [-8.5, -6.6, -5.3, -4.3], "rev-vdW-DF2": [-8.7, -6.8, -5.4, -4.4], "optB88-vdW": [-8.1, -6.3, -5.0, -4.1], "HSE06-D3(BJ)": [-6.7, -5.1, -4.1, -3.3], "ωB97M-V": [-8.6, -6.7, -5.3, -4.4], "spread": [2.0, 1.7, 1.3, 1.1]}, "log10_rate_per_site_per_second_if_it_were_the_only_reaction": {"r²SCAN+rVV10": [-11.8, -11.8, -11.7, -11.7], "rev-vdW-DF2": [-12.3, -12.1, -12.0, -11.9], "optB88-vdW": [-11.3, -11.4, -11.4, -11.4], "HSE06-D3(BJ)": [-10.2, -10.5, -10.7, -10.7], "ωB97M-V": [-12.4, -12.3, -12.1, -12.0], "spread": [2.2, 1.8, 1.4, 1.3]}}, {"equation": "N–H* + AsH₃ → N–AsH₂* + H₂", "vibrations": "calculated", "over_its_transition_state_from_the_bound_molecule": {"log10_prefactor_per_second_at_250_C": 11.0, "log10_rate_constant_per_second": {"r²SCAN+rVV10": [-16.0, -10.9, -7.4, -4.8], "rev-vdW-DF2": [-13.9, -9.1, -5.9, -3.6], "optB88-vdW": [-14.2, -9.4, -6.1, -3.8], "HSE06-D3(BJ)": [-16.1, -10.9, -7.4, -4.9], "ωB97M-V": [-17.7, -12.3, -8.5, -5.8], "spread": [3.8, 3.2, 2.6, 2.2]}}, "log10_rate_per_site_per_second_if_it_were_the_only_reaction": {"r²SCAN+rVV10": [-23.2, -18.7, -15.6, -13.4], "rev-vdW-DF2": [-21.8, -17.6, -14.7, -12.6], "optB88-vdW": [-21.2, -17.1, -14.3, -12.3], "HSE06-D3(BJ)": [-21.8, -17.6, -14.7, -12.6], "ωB97M-V": [-24.6, -19.8, -16.6, -14.2], "spread": [3.4, 2.7, 2.3, 1.9]}}]}, "run_times": ["placing of the adsorbate's starts, by geometry alone: 4 s on 4 vCPUs (AMD EPYC).", "relaxations with a learned potential, and not DFT, 2 runs (109 atoms): 1 to 33 s each on one shared H100.", "anneals by molecular dynamics, and relaxations with a learned potential, and not DFT, 3 runs (107 to 109 atoms): 43 to 71 s each on one shared H100.", "search for poses with the learned potential PET-MAD-S 1.6.0 and D3 (109 atoms): 1,675 s on 16 vCPUs (AMD EPYC).", "r²SCAN+rVV10 relaxation, with the learned potential PET-MAD choosing the steps, 12 runs (105 to 109 atoms): 28 to 161 s each on 16 vCPUs (AMD EPYC, Intel Xeon).", "r²SCAN+rVV10 single point, with a search for lower electronic states, 16 runs (105 to 109 atoms): 36 to 151 s each on 16 vCPUs (AMD EPYC, Intel Xeon).", "r²SCAN+rVV10 relaxation of a molecule in the DFT code, with the learned potential PET-MAD choosing the steps, 2 runs (2 to 4 atoms): 42 to 185 s each on 8 vCPUs (Intel Xeon).", "r²SCAN+rVV10 single point of a molecule in the DFT code, with a search for lower electronic states, 2 runs (2 to 4 atoms): 23 to 82 s each on 8 vCPUs (Intel Xeon).", "search for the step's paths with the learned potential PET-MAD and D3(BJ), 2 runs (109 atoms): 4,653 to 8,500 s each on 16 vCPUs (AMD EPYC).", "first guesses at the step's saddles with the learned potential PET-MAD and D3(BJ), 2 runs (109 atoms): 388 to 664 s each on 16 vCPUs (AMD EPYC).", "searches for saddles and their ends with a learned potential, and not DFT, 6 runs (109 atoms): 30 to 390 s each on one shared H100.", "turning groups about their bonds, with no energies, 2 runs: 2 to 4 s each on 4 vCPUs (AMD EPYC, Intel Xeon).", "checks of the proposed structures with the learned potential PET-MAD and D3(BJ), 2 runs (109 atoms): 148 to 264 s each on 8 vCPUs (AMD EPYC, Intel Xeon).", "r²SCAN+rVV10 search for saddles and their ends in the DFT code, with the learned potential PET-MAD choosing the steps, 2 runs (109 atoms): 682 to 1,057 s each on 32 vCPUs (AMD EPYC, Intel Xeon).", "rev-vdW-DF2 single point of a molecule in the DFT code, with a search for lower electronic states, 2 runs (2 to 4 atoms): 15 to 46 s each on 8 vCPUs (Intel Xeon).", "optB88-vdW single point of a molecule in the DFT code, with a search for lower electronic states, 2 runs (2 to 4 atoms): 16 to 43 s each on 8 vCPUs (Intel Xeon).", "HSE06-D3(BJ) single point of a molecule in the DFT code, with a search for lower electronic states, 2 runs (2 to 4 atoms): 17 to 48 s each on 8 vCPUs (Intel Xeon).", "ωB97M-V single point of a molecule in the DFT code, with a search for lower electronic states, 2 runs (2 to 4 atoms): 46 to 79 s each on 8 vCPUs (Intel Xeon).", "rev-vdW-DF2 single point, with a search for lower electronic states, 2 runs (105 to 109 atoms): 24 to 48 s each on 16 vCPUs (AMD EPYC, Intel Xeon).", "optB88-vdW single point, with a search for lower electronic states, 2 runs (105 to 109 atoms): 23 to 27 s each on 16 vCPUs (AMD EPYC).", "HSE06-D3(BJ) single point, with a search for lower electronic states (105 atoms): 13 s on one H200.", "ωB97M-V single point, with a search for lower electronic states (105 atoms): 25 s on one H200.", "rev-vdW-DF2 single points on 4 structures in the DFT code, with a search for lower electronic states, 2 runs (109 atoms): 124 to 160 s each on 16 vCPUs (AMD EPYC, Intel Xeon).", "optB88-vdW single points on 4 structures in the DFT code, with a search for lower electronic states, 2 runs (109 atoms): 124 to 344 s each on 16 vCPUs (AMD EPYC, Intel Xeon).", "HSE06-D3(BJ) single points on 4 structures in the DFT code, with a search for lower electronic states, 2 runs (109 atoms): 418 to 1,161 s each on 16 vCPUs (AMD EPYC, Intel Xeon).", "ωB97M-V single points on 4 structures in the DFT code, with a search for lower electronic states, 2 runs (109 atoms): 1,325 to 1,421 s each on 16 vCPUs (AMD EPYC).", "r²SCAN+rVV10 force constants by finite differences in the DFT code, 8 runs (105 to 109 atoms): 147 to 920 s each on 16 vCPUs (AMD EPYC, Intel Xeon).", "r²SCAN+rVV10 force constants by finite differences in the DFT code, 2 runs (2 to 4 atoms): 37 to 244 s each on 8 vCPUs (Intel Xeon).", "HSE06-D3(BJ) single point, with a search for lower electronic states (109 atoms): 306 s on 16 vCPUs (Intel Xeon).", "ωB97M-V single point, with a search for lower electronic states (109 atoms): 930 s on 16 vCPUs (Intel Xeon)."]}